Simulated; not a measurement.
{"fragment": "Zn(C2H5)2", "formula": "ZnC4H10", "covered_by": "Me-amd*, 5 in the cell, or 3.1 a nm²", "abbreviations": {"Me-amd": "N,N'-dimethylacetamidinate, C4H9N2"}, "face": "Ru(0001)", "about": "Part of a network of reactions for the thermal atomic layer deposition of Ru on itself. The slab was cut from the crystal at rev-vdW-DF2's lattice (a = 2.711, c = 4.276 Å), and is 6.4 Å thick, with its lowest 50% of atoms held. In rev-vdW-DF2's tests of this slab with Cl, CO and an adatom, a finer k-mesh than the energies' moved an energy of adsorption by up to 0.01 eV (0.5%), a wider cell (where the site was the same) by 0.01 eV (0.6%), and more held layers by 0.07 eV (3.3%), where the percentages are of those energies' mean size.", "method": "Plane-wave PAW DFT in our DFT code. rev-vdW-DF2 made the structures and vibrations, from starts that learned potentials proposed, and r²SCAN+rVV10, optB88-vdW and RPBE are single points on those structures. optB88-vdW is close kin to rev-vdW-DF2, so their agreement shows little. RPBE has no dispersion, so it binds large fragments too weakly, to the slab and to each other. A star marks what is adsorbed. Energies are electronic, with no zero-point energy unless they say so. PET-MAD ran with D3 dispersion. The slab is Ru100, with its lowest 50 atoms held, in a cell of 1.59 nm² by 27.5 Å, with a dipole correction. Its k-mesh is 2×2 shifted for structures and 3×3 shifted for energies, which are extrapolated from a Gaussian smearing of 0.2 eV. Each energy had a search for lower electronic states. rev-vdW-DF2's also tested for a magnet, and the other methods have spin only where it found one. In a bond or a structure the slab's atoms are marked (s) and the layer's (l), and z is from the slab's highest atom under the layer alone. Atoms count as bonded within 1.22 times the sum of their covalent radii plus 0.1 Å, and hollows of different stacking aren't told apart. Wavenumbers are with the slab held still, so by the reduced mass the stretch of a bond to one of its atoms is too low, by up to about half where that atom is much the lighter. The layer is held still too, so the stretch of a heavy atom's bond to one of its light atoms can be several times too low. The layer's copies are spectators, and whatever the equation names is added to them. Every structure has that same count, which stay whole on the slab but are arranged anew, and its energy is taken against the layer alone, as its own search arranged it, which needn't be the lowest way. What is added can squeeze the spectators into the rest of a small cell, which can cost more than on a wide face at this coverage. Only a metal atom that is added, bare or in a complex, may bond to spectators, and not if one of its ligands is their like. Any other bond to one counts as another species, and so as another step. Whether such a layer would form, or last at a process's temperature, isn't tested here.", "the_layer_alone_in_rev-vdW-DF2": {"copies_by_their_bonds": {"N to 1 Ru (×2)": 3, "N to 1 Ru; N to 2 Ru": 2}}, "known_errors": ["Against 9 binding energies of H, O and small molecules on Ru, Rh and Ir, derived from measurements, the mean absolute error was 0.33 eV (29% of the mean size) in rev-vdW-DF2, 0.49 (43%) in r²SCAN+rVV10, 0.33 (29%) in optB88-vdW and 0.29 (25%) in RPBE. In rev-vdW-DF2, all of them were too strong. RPBE's error is mostly that of NH₃ and two alkanes, which it binds too weakly or not at all. In rev-vdW-DF2, 7 differences between them of over 0.2 eV (0.61 on average) were 25% off, and 100% had the right sign. So rev-vdW-DF2 missed our pass mark (0.2 eV and 25%, with differences under 50% off and 85% right in sign). Trends between faces are barely tested. No measured case had a halogen, a precursor or a large ligand, or was on Mo or a compound.", "In all 26 whole reactions that were checked against tabulated enthalpies (of metal halides, carbonyls and RuO₄), all four methods put the way from the gaseous precursor to the film too far uphill, by a mean 1.6 to 1.9 eV a molecule (47% to 57% of the mean size). Their spread doesn't show this error, and how it's shared among the steps is unknown.", "That check is of clean faces. Among spectators only two values were checked, water's binding among O on Ru and CO's barrier to burning among O on Rh (with 0.44 of a layer, against the measured 0.5), and the mean absolute error was 0.18 eV (20% of the mean size) in rev-vdW-DF2, 0.33 (37%) in r²SCAN+rVV10, 0.18 (21%) in optB88-vdW and 0.27 (30%) in RPBE. These are too few for a pass.", "A lower arrangement may exist. A fragment that is no step's reactant has seldom had such a start.", "Of 161 random states and tops on covered faces, a search twice as long from another seed found one lower by over 0.1 eV for 29 (18%), by 1.12 eV at most, and only a higher one for 25. It found one for 1 of the 2 that had none.", "In 14 random cases with no spin in the narrower cells, VASP's r²SCAN+rVV10 gave the saddles' heights over their two ends within 0.008 eV of this program's on average (1.0% of their mean size), and 0.04 eV at worst."], "search": "The learned potential PET-MAD relaxed 56 starts, and then 64 changes to the lowest. The starts brought the free molecule down onto the layer or into a hole in it, or took its poses from the clean face, so a lower form may lie behind a barrier. Some were set aside, as it broke up (1 start). Another learned potential relaxed the lowest again. DFT relaxed 5 of the proposed structures.", "reaction": "Zn(C2H5)2(g) → Zn(C2H5)2*", "its_energy_eV": {"covered": {"rev-vdW-DF2": -0.72, "r²SCAN+rVV10": -1.16, "optB88-vdW": -0.83, "RPBE": 1.85, "range": "3.01 eV, 264% of their mean size (0.44 eV without RPBE)", "signs": "differ, but only by RPBE's"}}, "in_rev-vdW-DF2": {"bonded": "Zn to 3 Ru", "bonds_to_the_slab_Å": {"Zn1–Ru(s)": [2.73, 2.75, 2.89]}, "own_bonds_Å": {"Zn1–C2": 2.06, "C2–C5": 1.53, "Zn1–C9": 2.06, "C9–C12": 1.53}, "bader_charge_e": -0.26, "bader_charges_e": {"Zn1": 0.56, "C2": -0.27, "C5": 0.03, "C9": -0.26, "C12": 0.03}, "work_function_eV": {"the_layer_alone": 2.63, "with_it": 2.9}, "wavenumbers_cm-1": "49 65 79 93 99 112 126 175 184 200 220 242 250 423 433 547 590 873 886 906 915 964 968 1098 1105 1194 1197 1345 1352 1393 1404 1428 1435 1442 1444 2848 2849 2927 2937 2945 2959 2965 2974 2979 3018", "to_the_nearest_spectators_Å": ["H10–H(l) 2.04", "H11–H(l) 2.07", "H4–H(l) 2.11"], "structure_Å": "Zn1 0.00 0.00 2.25; C2 0.22 1.83 3.18; H3 -0.65 2.42 2.85; H4 1.08 2.29 2.67; C5 0.40 1.93 4.70; H6 1.31 1.41 5.05; H7 -0.44 1.49 5.27; H8 0.49 2.98 5.05; C9 -0.10 -1.79 3.26; H10 -1.16 -2.09 3.30; H11 0.39 -2.58 2.68; C12 0.48 -1.69 4.67; H13 -0.08 -0.98 5.30; H14 0.47 -2.67 5.20; H15 1.53 -1.35 4.67; Ru(s) -0.18 -1.49 -0.04; Ru(s) -1.57 0.85 -0.02; Ru(s) 1.14 0.84 -0.08; H(l) -2.78 -3.29 3.63; H(l) 2.44 -2.62 2.38; H(l) 2.40 3.80 2.01"}, "notes": ["On the clean face it relaxed to Zn(C2H5)* + C2H5*.", "Some of the clean face's values are from a cell of another width."], "run_times": ["a search for a fragment's layers with the learned potential PET-MAD (220 atoms): 5,787 s on 16 vCPUs (AMD EPYC).", "anneals by molecular dynamics, and relaxations with a learned potential, and not DFT (175 atoms): 136 s on one shared H100.", "relaxations with a learned potential, and not DFT, 2 runs (175 to 190 atoms): 3 to 4 s each on one shared H100.", "rev-vdW-DF2 relaxation of a slab in our DFT code, 9 runs (175 to 190 atoms): 212 to 778 s each on 16 vCPUs (AMD EPYC).", "rev-vdW-DF2 single point on a slab in our DFT code, with a search for lower electronic states, 4 runs (175 to 190 atoms): 58 to 1,058 s each on 16 vCPUs (AMD EPYC).", "a search for a fragment's poses with the learned potential PET-MAD (115 atoms): 1,882 s on 16 vCPUs (AMD EPYC).", "a search for a fragment's poses among spectators with the learned potential PET-MAD (190 atoms): 4,563 s on 16 vCPUs (Intel Xeon).", "a run of our DFT code that needed more memory, 3 runs (175 to 190 atoms): 310 to 1,245 s each on 16 vCPUs (AMD EPYC, Intel Xeon).", "rev-vdW-DF2 single point on a slab in our DFT code, with a search for lower electronic states, 3 runs (175 to 190 atoms): 547 to 1,927 s each on 32 vCPUs (AMD EPYC, Intel Xeon).", "r²SCAN+rVV10 single point on a slab in our DFT code, with a search for lower electronic states, 4 runs (175 to 190 atoms): 311 to 2,188 s each on 16 vCPUs (AMD EPYC, Intel Xeon).", "optB88-vdW single point on a slab in our DFT code, with a search for lower electronic states, 4 runs (175 to 190 atoms): 117 to 322 s each on 16 vCPUs (AMD EPYC, Intel Xeon).", "RPBE single point on a slab in our DFT code, with a search for lower electronic states, 4 runs (175 to 190 atoms): 86 to 417 s each on 16 vCPUs (AMD EPYC, Intel Xeon).", "rev-vdW-DF2 force constants of an adsorbate by finite differences in our DFT code, 3 runs (190 atoms): 1,748 to 2,971 s each on 16 vCPUs (Intel Xeon).", "rev-vdW-DF2 relaxation with a molecule's height held in our DFT code, with the learned potential PET-MAD choosing the steps, 2 runs (190 atoms): 459 to 1,261 s each on 16 vCPUs (AMD EPYC, Intel Xeon)."]}